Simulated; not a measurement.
{"formula": "(N2H6)(C2O2N8)", "space_group": "P-1", "property": "electric field gradients and quadrupole couplings", "method": {"name": "r²SCAN+rVV10", "program": "dft", "known_error": "In our tests on 74 crystals, 83 quadrupole couplings of various elements lay typically 10% from the measured ones, and within 25% four times in five, though small ones can be far off."}, "notes": ["The gradients are for atoms at rest. Vzz is the tensor's principal value of largest size. A coupling is the size of eQVzz/h, for the isotope's tabulated quadrupole moment Q (Stone, IAEA, INDC(NDS)-0833, 2021). A site's number counts its element's sites in the structure's order.", "Our tests had no ²H, and no ¹⁴N in a molecule. Where water or a CH₃, NH₃ or NH₄ group turns, a measured coupling is an average, and can be far smaller.", "The remaining notes are on the crystal's structure and ground state.", "In a crystal of molecules, the gap in r²SCAN+rVV10 was typically 35 to 45% narrower than by G₀W₀ in our tests."], "caution": "Some of these results are doubtful; see the notes after them.", "structure": {"cell": {"a": 4.753, "b": 5.79, "c": 6.663, "alpha": 97.56, "beta": 91.82, "gamma": 110}, "sites": [["C", "2i", 0.0792, 0.4172, 0.0118], ["H", "2i", 0.2298, 0.7827, 0.449], ["H", "2i", 0.3992, 0.2072, 0.5655], ["H", "2i", 0.4822, 0.8547, 0.665], ["O", "2i", 0.1283, 0.2871, 0.6606], ["N", "2i", 0.1652, 0.2892, 0.8554], ["N", "2i", 0.177, 0.366, 0.1844], ["N", "2i", 0.3156, 0.159, 0.9312], ["N", "2i", 0.3201, 0.2089, 0.1287], ["N", "2i", 0.453, 0.8704, 0.5107]], "relaxed_in": "r²SCAN+rVV10", "starting_structure": "a measured one from the Crystallography Open Database"}, "values": {"sites": {"C": {"Vzz_1e21_V_per_m2": 1.47, "asymmetry": 0.5}, "H1": {"Vzz_1e21_V_per_m2": 2.18, "asymmetry": 0.09, "isotope": "2H", "quadrupole_coupling_size_MHz": 0.151, "highest_NQR_line_MHz": 0.117}, "H2": {"Vzz_1e21_V_per_m2": 1.8, "asymmetry": 0.1, "isotope": "2H", "quadrupole_coupling_size_MHz": 0.124, "highest_NQR_line_MHz": 0.097}, "H3": {"Vzz_1e21_V_per_m2": 2.11, "asymmetry": 0.15, "isotope": "2H", "quadrupole_coupling_size_MHz": 0.146, "highest_NQR_line_MHz": 0.115}, "O": {"Vzz_1e21_V_per_m2": 26.2, "asymmetry": 0.21, "isotope": "17O", "quadrupole_coupling_size_MHz": 16.2, "highest_NQR_line_MHz": 4.83}, "N1": {"Vzz_1e21_V_per_m2": -5.7, "asymmetry": 0.58, "Vzz_axis": "at 90° to its shortest bond (to O)", "isotope": "14N", "quadrupole_coupling_size_MHz": 2.82, "highest_NQR_line_MHz": 2.52}, "N2": {"Vzz_1e21_V_per_m2": -8.64, "asymmetry": 0.47, "Vzz_axis": "at 43° to its shortest bond (to C)", "isotope": "14N", "quadrupole_coupling_size_MHz": 4.27, "highest_NQR_line_MHz": 3.7}, "N3": {"Vzz_1e21_V_per_m2": 7.76, "asymmetry": 0.97, "Vzz_axis": "at 45° to its shortest bond (to N)", "isotope": "14N", "quadrupole_coupling_size_MHz": 3.84, "highest_NQR_line_MHz": 3.81}, "N4": {"Vzz_1e21_V_per_m2": -7.86, "asymmetry": 0.76, "Vzz_axis": "at 56° to its shortest bond (to N)", "isotope": "14N", "quadrupole_coupling_size_MHz": 3.88, "highest_NQR_line_MHz": 3.64}, "N5": {"Vzz_1e21_V_per_m2": 8.67, "asymmetry": 0.1, "Vzz_axis": "towards a neighbouring N", "isotope": "14N", "quadrupole_coupling_size_MHz": 4.29, "highest_NQR_line_MHz": 3.32}}}, "ground_state": {"method": "r²SCAN+rVV10", "program": "dft", "energy_above_hull_meV_per_atom": 458, "magnetic_order": "none"}, "notes_on_the_results": {"notes": ["By Löwdin's projections, N2's p orbital along the axis of Vzz holds 1.55 electrons, and the two across it 1.11 each on average; N4's p orbital along the axis of Vzz holds 1.45 electrons, and the two across it 1.09 each on average; N5's p orbital along the axis of Vzz holds 1.06 electrons, and the two across it 1.45 each on average. These counts move charge from anions to cations, so they compare only between sites with like neighbours, and to about 0.03 electron. In our tests such counts followed large changes of a gradient, but not always those of about 10%.", "Where the asymmetry is near 1, Vzz's sign and axis say little."]}, "run_times": {"this_property": ["r²SCAN+rVV10 single point with electric field gradients (20 atoms, 240 k-points): 9 s on 16 vCPUs (AMD EPYC).", "r²SCAN+rVV10 single point (20 atoms, 240 k-points): 13 s on 16 vCPUs (AMD EPYC).", "Together these used 5.9 vCPU-minutes."]}}